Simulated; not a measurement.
{"formula": "CaCu4As2", "space_group": "R-3m", "property": "Seebeck coefficient against doping and temperature", "of": {"carriers": "holes"}, "method": {"name": "Boltzmann equation at a constant relaxation time, on r²SCAN's bands with spin–orbit coupling", "program": "The DFT code and BoltzTraP2 26.3.1", "known_error": "In our tests on six undoped semimetals at 300 K, it had the wrong sign in four, and missed the measured coefficients by 9 to 177 μV/K. In later tests with the DFT code on ScAs and WSi₂, whose bands overlap by over 1 eV, it had the right signs, and missed their small coefficients by up to 7 μV/K. Our only test on a doped crystal whose bands overlap by over 0.1 eV in r²SCAN was Cu₃SbSe₄, which is really a semiconductor, and there it missed measured coefficients by up to 340 μV/K."}, "notes": ["Each mass is that of one parabolic band with as many holes and the same conductivity or Seebeck coefficient. Those are of the holes alone, and count the undoped crystal's own among them.", "The values without an axis are for grains of all orientations side by side.", "While one sign of carrier conducts, the coefficient depends on how the relaxation time changes with energy, and not on its length. The second set of values has scattering in proportion to the density of states, which in doped crystals missed measurements by more, nearly always falling short, and sometimes had the wrong sign. Among undoped semimetals it had the measured sign in CoSi, NbP, NbAs, TaAs and ScAs, but on r²SCAN's bands not in Fe₂VAl.", "Doping only moves the Fermi level in the static crystal's bands, which is crude at 10²¹ per cm³. Phonon drag and polarons are left out, and whether the crystal can be so doped or so heated isn't calculated.", "The remaining notes are on the crystal's structure and ground state.", "A real form can lie above another if it is made at high pressure or temperature. DFT can also misrank two forms, as r²SCAN puts rutile above anatase, and hcp Co above bcc."], "caution": "Some of these results are doubtful; see the notes after them.", "values": {"net_doping_per_cm3": [1e+18, 1e+19, 1e+20, 1e+21], "seebeck_coefficient_microvolt_per_K": {"300 K": [-10, -10, -11, -15], "600 K": [-18, -18, -19, -20], "900 K": [-22, -22, -22, -20]}, "seebeck_coefficient_with_scattering_by_density_of_states_microvolt_per_K": {"300 K": [-15, -15, -15, -29], "600 K": [-29, -30, -31, -41], "900 K": [-38, -38, -39, -45]}, "seebeck_coefficient_by_axis_microvolt_per_K": {"a": {"300 K": [-5, -5, -6, -8], "600 K": [-8, -8, -8, -8], "900 K": [-6, -6, -6, -3]}, "c": {"300 K": [-23, -23, -23, -35], "600 K": [-43, -44, -45, -60], "900 K": [-60, -60, -61, -76]}}, "conductivity_over_relaxation_time_1e18_per_ohm_m_s": {"300 K": [210, 210, 210, 180], "600 K": [210, 210, 200, 180], "900 K": [210, 210, 210, 190]}, "conductivity_over_relaxation_time_by_axis_1e18_per_ohm_m_s": {"a": {"300 K": [220, 220, 220, 210], "600 K": [220, 220, 220, 210], "900 K": [220, 220, 220, 220]}, "c": {"300 K": [180, 180, 170, 130], "600 K": [180, 180, 170, 130], "900 K": [180, 180, 170, 140]}}, "undoped_seebeck_coefficient_microvolt_per_K": {"300 K": -10, "600 K": -18, "900 K": -22}, "undoped_seebeck_coefficient_with_scattering_by_density_of_states_microvolt_per_K": {"300 K": -15, "600 K": -29, "900 K": -38}, "undoped_seebeck_coefficient_by_axis_microvolt_per_K": {"a": {"300 K": -5, "600 K": -8, "900 K": -6}, "c": {"300 K": -23, "600 K": -43, "900 K": -60}}, "undoped_conductivity_over_relaxation_time_1e18_per_ohm_m_s": {"300 K": 210, "600 K": 210, "900 K": 210}, "undoped_conductivity_over_relaxation_time_by_axis_1e18_per_ohm_m_s": {"a": {"300 K": 220, "600 K": 220, "900 K": 220}, "c": {"300 K": 180, "600 K": 180, "900 K": 180}}, "undoped_carriers_of_each_sign_per_cm3": {"300 K": 1.6e+21, "600 K": 1.6e+21, "900 K": 1.7e+21}, "fermi_level_below_the_valence_band_top_eV": {"300 K": [0.61, 0.61, 0.61, 0.69], "600 K": [0.6, 0.6, 0.61, 0.69], "900 K": [0.6, 0.6, 0.61, 0.68]}, "conductivity_mass_in_electron_masses": {"300 K": [0.48, 0.48, 0.49, 0.55], "600 K": [0.5, 0.5, 0.5, 0.57], "900 K": [0.52, 0.52, 0.52, 0.59]}, "seebeck_mass_in_electron_masses": {"300 K": [0.44, 0.44, 0.43, 0.43], "600 K": [0.51, 0.51, 0.51, 0.62], "900 K": [0.62, 0.62, 0.63, 0.76]}, "overlap_of_these_bands_eV": 0.93}, "structure": {"cell": {"a": 4.119, "c": 22.651}, "sites": [["Ca", "3a", 0, 0, 0], ["Cu", "6c", 0, 0, 0.1449], ["Cu", "6c", 0, 0, 0.4386], ["As", "6c", 0, 0, 0.2523]], "relaxed_in": "r²SCAN", "starting_structure": "a calculated one from the Materials Project"}, "ground_state": {"method": "r²SCAN", "program": "dft", "energy_above_hull_meV_per_atom": 15, "magnetic_order": "none"}, "notes_on_the_results": {"notes": ["The undoped crystal's own electrons and holes change the coefficient by 10 μV/K or more up to 10²¹ per cm³ at 300 K, up to 10²¹ at 600 K and up to 10²¹ at 900 K, and the second set's often at heavier doping and lower temperature too. Those values, of which some even have their sign reversed, hang on the overlap, and on giving electrons and holes the same relaxation time. r²SCAN can close a real gap. HSE06 gives these bands no gap.", "The bands have an overlap of 0.93 eV, against an overlap of 0.89 eV without spin–orbit coupling. A narrow gap or an overlap can change much with the method, and these results with it.", "Within 0.3 eV of their top, the valence bands have maxima at Γ (one valley) and at Γ (one valley, 0.08 eV lower).", "BoltzTraP2 interpolated the bands from 805 k-points that symmetry leaves distinct, and misses further points in and around the overlap by about 3 meV.", "If the real crystal has a gap, even HSE06 may leave it too narrow or closed, since the structure was relaxed without one, which can move the bonds that set it.", "The undoped values hang on the overlap, and the coefficient above all on the assumption that electrons and holes have the same relaxation time.", "No doping that was calculated gives the coefficient the carriers' own sign, so they have no power factor.", "The remaining notes are on the crystal's structure and ground state.", "The crystal lies 15 meV per atom above another structure of this formula, one built by analogy with a form of CaCu₄P₂, in space group P4_2/mnm."]}, "run_times": {"this_property": ["r²SCAN+SOC single point with band energies, 4 runs (7 atoms, 500 k-points): from 20 s (bands at 48 k-points) to 40 s (bands at 255 k-points) on 16 vCPUs (AMD EPYC), summing to 2.1 min.", "BoltzTraP2, band interpolation and Boltzmann transport (7 atoms, 8 bands, 805 irreducible k-points): 33 s on 4 vCPUs (Intel Xeon).", "BoltzTraP2, band interpolation and search for valleys (7 atoms, 8 bands, 805 irreducible k-points): 32 s on 4 vCPUs (Intel Xeon).", "Together these used 38 vCPU-minutes."]}}